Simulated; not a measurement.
{"formula": "Y6ZrS8", "space_group": "Fm-3m", "property": "Bader charges", "method": {"name": "r²SCAN, with Bader's analysis of the density", "program": "our DFT code", "known_error": "In our tests on over 100 crystals, our DFT code's and VASP's mean charges of an element differed by 0.01 e in the median, and by about 0.3 e at most, in perchlorates, where our DFT code's match a calculation with all the electrons."}, "notes": ["Sites are numbered by element in the order of the structure's list, and are given only where an element's atoms differ by 0.05 e or more.", "A Bader charge is not an oxidation state: in a salt it's usually smaller, and in an alloy it also counts how the atoms share the space.", "Our own script averages the atoms' charges, and gives any maximum of the density on a bond between two like atoms of a non-metal or metalloid to those atoms.", "Electrons between the atoms, as in an electride, count as an atom's unless the density has a maximum there."], "caution": "The crystal's structure or ground state is in some doubt; see the notes after the results.", "structure": {"cell": {"a": 10.96}, "sites": [["Y", "24d", 0, 0.25, 0.25], ["Zr", "4a", 0, 0, 0], ["S", "8c", 0.25, 0.25, 0.25], ["S", "24e", 0.2453, 0, 0]], "relaxed_in": "r²SCAN", "starting_structure": "a calculated one from the Alexandria database"}, "values": {"mean_charges_e": {"Y": 1.81, "Zr": 1.74, "S": -1.58}, "charges_of_unlike_sites_e": {"S1": -1.69, "S2": -1.54}, "mean_basin_volumes_Å3": {"Y": 14.9, "Zr": 14.9, "S": 28.0}}, "ground_state": {"method": "r²SCAN", "program": "our DFT code", "energy_above_hull_meV_per_atom": 40, "magnetic_order": "antiferromagnetic"}, "notes_on_the_results": {"notes": ["The remaining notes are on the crystal's structure and ground state.", "DFT often gives a metal weak moments that the real one lacks, so this one's may not be real."]}, "run_times": {"this_property": ["Our DFT code, r²SCAN single point with Bader charges (30 atoms, 216 k-points, spin-polarised): 76 s on 16 vCPUs (AMD EPYC)."]}}